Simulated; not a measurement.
{"material": "amorphous W₆₃B₃₇", "nominal_atomic_percent": {"B": 37.0, "W": 63.0}, "how_its_cells_were_made": "The learned potential PET-MAD-S 1.6 cooled 6 melts of about 100 atoms (starting temperature 4500 K) at 120 K/ps, with its pressure corrected to DFT's, to 45% of their starting temperature, and then to 300 K in a few ps. VASP, in r²SCAN at one k-point, without spin, then relaxed each glass's atoms and volume at 0 K. So fast a quench leaves more disorder than a real glass has, and the composition may really crystallise or unmix.", "cells": 6, "density": {"method": "The volume that VASP's r²SCAN gave after the learned potential's quench.", "known_error": "Against 31 measured amorphous metals it was 3% high on average, and its root-mean-square error in a change was 9%.", "g_per_cm3": 16.0}, "resistivity": {"method": "Calculated by the Kubo–Greenwood formula, in r²SCAN without spin, by our plane-wave PAW DFT code, at 500 eV on a shifted 3×3×3 mesh. The formula's delta function is broadened to a half-width of 0.1 eV at 1/e of its height. The cells' conductivities are averaged over the axes and then over the cells. The structure is VASP's relaxed one, with no thermal motion, so the temperature enters only by the Fermi function. Spin–orbit coupling, localisation beyond the cell, and a real sample's impurities, voids and surfaces are left out.", "known_error": "It narrowly missed our bar on 93 measured amorphous metals with under 40% of Mn, Fe and Co. It was about 10% low on average, and the root-mean-square error of the logarithm was 26% (32% among films), against 53% for one constant. By a split made afterwards, the 71 that are based on transition metals give 21% against 28%, with 83% of clearly different pairs in the right order, where our bar is 85%. All ten that measure over 300 µΩ cm came out at 0.4 to 0.7 of that. Only one of the 93 held nitrogen, and none was a boride or phosphide of an early transition metal.", "numerical_tests": "In tests on other cells, a 4×4×4 mesh moved seven resistivities by −2 to +7%. In PBEsol, 200 atoms moved three glasses' by about 1%, and raised a better conductor's by 19%. Our own sum on VASP's matrix elements agreed within 3% in three cells, in r²SCAN and PBEsol.", "cautions": ["Some of these results are doubtful; see the notes after them."], "at_300_k_microohm_cm": 168.0, "its_standard_error_over_the_cells": 2.0, "by_cell_microohm_cm": {"1": 168.0, "2": 173.0, "3": 173.0, "4": 169.0, "5": 162.0, "6": 167.0}, "at_other_broadenings_microohm_cm": {"0.05 eV": 178.0, "0.2 eV": 160.0, "0.4 eV": 153.0}, "notes_on_the_results": {"cautions": ["In cells 1, 2, 4 and 5, the program found no broadening at which the conductivity is level at 300 K.", "Among the checked alloys that were calculated at 100 to 200 µΩ cm, one constant did as well as this method (22%), so a small difference from another such alloy may not be real."]}}, "thermal_conductivity": {"method": "The electrons' part is from the same Kubo–Greenwood sums, in r²SCAN without spin, by our plane-wave PAW DFT code. The vibrations' part is by the harmonic theory of Allen and Feldman, in r²SCAN without spin, by our plane-wave PAW DFT code. That relaxed the atoms of cells 1 and 2 again, and found the force constants by perturbation theory, at 500 eV and Γ with the levels smeared by 0.2 eV. They were interpolated to 4×4×4 wavevectors, and the theory's delta function was given a standard deviation of 0.58 to 0.61 meV. The structure is frozen at every temperature. Anharmonicity and the long free paths of sound waves are left out.", "known_error": "It failed our check on 17 totals from laboratories, with a root-mean-square error of the logarithm of 44%, against 42% for a guess from one resistivity for all. Without one paper's three Fe–Sn films, whose values are indirect, those are 27 and 39%. By a split made afterwards, the seven non-magnetic ones, all bulk glasses of Zr or Pd, give 9 and 15%, but are too few to judge by. The electrons' part has the resistivity's error. In five non-magnetic glasses the vibrations' part was 0.4 to 0.8 of what the measured total leaves after the Wiedemann–Franz law. Only room temperature was compared.", "total_at_300_k_w_per_m_k": 5.01, "electrons_part_at_300_k_w_per_m_k": 4.47, "their_lorenz_number_v2_per_k2": 2.51e-08, "vibrations_part_at_300_k_w_per_m_k": 0.54, "total_by_temperature_w_per_m_k": {"100 K": 1.87, "150 K": 2.67, "200 K": 3.46, "250 K": 4.23, "300 K": 5.01, "400 K": 6.56, "500 K": 8.15, "600 K": 9.76}}, "thermopower": {"method": "The same Kubo–Greenwood sums, in r²SCAN without spin, by our plane-wave PAW DFT code.", "known_error": "It isn't converged in the mesh or the broadening, and halving or doubling that flipped its sign in about a third of 270 alloys. In three papers' nine glasses, eight of them based on Ca or Ga, its sign was right, and its root-mean-square error was 4 µV/K, against 6 for guessing zero. It didn't follow their changes with composition.", "at_300_k_microvolt_per_k": -2.8, "its_standard_error_over_the_cells": 2.0, "at_other_broadenings_microvolt_per_k": {"0.05 eV": -2.8, "0.2 eV": -2.7}}, "density_of_states": {"method": "Our sums over the same levels, in r²SCAN without spin, by our plane-wave PAW DFT code, each broadened by exp(−x²/s²) with s = 0.15 eV, and counting both spins.", "known_error": "It wasn't checked against measurements. A measured Sommerfeld coefficient is larger than the bare one, by the electrons' coupling to vibrations and spins.", "at_the_fermi_level_per_ev_and_atom": 0.41, "bare_sommerfeld_coefficient_mj_per_k2_and_mole_of_atoms": 0.96, "by_depth_below_the_fermi_level_per_ev_and_atom": {"0.5 eV": 0.43, "1 eV": 0.49, "1.5 eV": 0.55, "2 eV": 0.65, "2.5 eV": 0.72, "3 eV": 0.78, "3.5 eV": 0.8, "4 eV": 0.77, "4.5 eV": 0.69, "5 eV": 0.58, "5.5 eV": 0.46, "6 eV": 0.39, "6.5 eV": 0.33, "7 eV": 0.28, "7.5 eV": 0.21, "8 eV": 0.18}}, "thermodynamics": {"method": "Our harmonic sums over the modes of cells 1 and 2, in r²SCAN without spin, by our plane-wave PAW DFT code, at constant volume and with no part for electrons or spins.", "known_error": "They weren't checked against measurements. They leave out anharmonicity, expansion, the glass transition and the configurational entropy.", "heat_capacity_j_per_g_k": {"100 K": 0.0972, "150 K": 0.125, "200 K": 0.145, "250 K": 0.159, "300 K": 0.169, "400 K": 0.183, "500 K": 0.191, "600 K": 0.196}, "vibrational_entropy_at_300_k_j_per_k_and_mole_of_atoms": 26.2, "zero_point_energy_mev_per_atom": 55.3}, "run_times": ["r²SCAN ground state and Kubo–Greenwood sums in our DFT code, 6 runs (98 to 102 atoms): 116 to 185 s each on 16 vCPUs (AMD EPYC).", "r²SCAN relaxation, perturbation theory and Allen–Feldman sums in our DFT code, 2 runs (98 to 102 atoms): 409 to 490 s each on 16 vCPUs (AMD EPYC)."]}